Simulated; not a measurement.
{"formula": "La2AgIn", "space_group": "P4/mmm", "property": "optical response and colour of a metal", "method": {"name": "r²SCAN", "program": "dft", "known_error": "In our tests on 21 metals, its reflectance near 633 nm missed the measured one by 4 percentage points in the median, but by 19 to 28 in copper, TiN and AuAl₂, and in an earlier test by 38 in VN."}, "notes": ["The spectrum is that of independent particles, without local fields or spin–orbit coupling. The free electrons' damping isn't calculated, but taken as 0.1 eV. The transitions between bands are smeared by 0.1 eV, and their lifetimes, which would smooth peaks and dips, are left out.", "A reflectance is a flat surface's at normal incidence, and the colour is that of its mirror reflection in daylight. They and ε are means over polarisations. The film is free-standing and has that mean ε, and the sunlight is AM1.5G. The sphere is far smaller than the wavelength, and a value for a range is a mean over photon energy. The dip is the lowest clear local minimum from 390 to 750 nm, and its place is only rough.", "r²SCAN puts the filled d bands of Ag too high, so any transitions from them begin too low, in a true metal by some tenths of an eV. These are the figures of the magnetic order that is given, and can change much with that order. The plasma energy and colour can be far off if the moments are false. r²SCAN misplaces the f levels of La, so the transitions from or to them are unreliable.", "The lowest plasmon is taken as the first energy at which ε₁ rises through zero with an ε₂ under 2, or under 5 if that zero is sharp. The strongest peak of energy loss can lie far higher. Over 8 eV ε₁ often grazes zero, so the plasmon can be many eV wide, and another zero could have counted. Its energy hasn't been tested against measurement."], "caution": "The crystal's structure or ground state is in some doubt; see the notes after the results.", "values": {"unscreened_plasma_energy_of_free_electrons_eV": 3.62, "least_unscreened_plasma_energy_over_polarisations_eV": 3.5, "polarisation_of_plasmon_and_onset": "none, as they are those of the mean ε", "lowest_plasmon_eV": 10.94, "interband_onset_eV": null, "reflectance_percent": {"450 nm": 56, "550 nm": 56, "633 nm": 58, "650 nm": 58}, "permittivity_at_633_nm": {"ε1": -4.7, "ε2": 19}, "dip_in_reflectance": {"wavelength_nm": 520, "reflectance_percent": 53}, "interband_ε2": {"0.5 eV": 36, "0.75 eV": 27, "1 eV": 42, "1.25 eV": 36, "1.5 eV": 25, "2 eV": 18, "3 eV": 8.9, "5 eV": 5.3}, "plasmonic_quality_−ε1/ε2_at_633_nm": 0.25, "colour_CIELAB": {"L*": 80, "a*": 2, "b*": 1, "C*": 3}, "sunlight_absorbed_by_an_opaque_piece_percent": 41, "daylight_through_a_10_nm_film_percent": 28, "width_of_hyperbolic_range_eV": 0.0, "absorption_of_a_small_sphere_in_water_um2_per_um3": {"400 to 700 nm": 21, "700 to 1350 nm": 5.0}, "mean_interband_ε2_from_800_to_2500_nm": 33}, "structure": {"cell": {"a": 3.807, "c": 8.098}, "sites": [["La", "2g", 0, 0, 0.2402], ["Ag", "1c", 0.5, 0.5, 0], ["In", "1d", 0.5, 0.5, 0.5]], "relaxed_in": "r²SCAN", "starting_structure": "a guess, made by putting other elements into another crystal's structure, and relaxing or resizing it with learned potentials"}, "ground_state": {"method": "r²SCAN", "program": "dft", "energy_above_hull_meV_per_atom": 18, "magnetic_order": "ferromagnetic", "kind_of_order_is_decided_in_this_method": false}, "notes_on_the_results": {"notes": ["The free electrons' plasma energy is 3.62 eV (3.7 across c and 3.5 along c). The mean ε₁ first rises through zero at 0.70 eV, but with an ε₂ of 30 that is too damped to count as a plasmon. The lowest zero that is sharp, or has little loss, is the plasmon at 10.94 eV. By axis, the lowest plasmons are: none under 8 eV (a zero at 0.68 eV is too damped) across c and 4.40 eV (a zero at 0.89 eV is too damped) along c.", "Up to 8 eV, the mean ε₂ of the transitions between bands has a local peak of 43 at 1.1 eV. It is already over 1 at 0.3 eV, the lowest energy that is looked at, so no onset is given. A clear window, in which it stays under 1 just above the plasmon, is looked for only where the plasmon lies under 5 eV.", "The absorption of a small sphere of it in water has no strong, clear peak between 0.5 and 5 eV, but rises to 85 μm² per μm³ by 5 eV. The sphere's plasmon needs ε₁ near −3.5 and a small ε₂.", "From 4.40 eV to 4.67 eV, ε₁ is negative for one polarisation and positive for another, and that is the widest of several such stretches. But to count as hyperbolic it has to be larger in size than ε₂ in both, and no such range is 0.05 eV wide. Within that stretch it comes nearest at 4.60 eV, where ε is −1.3 + 6.5i across c and 1.6 + 7.1i along c.", "The remaining notes are on the crystal's structure and ground state.", "Learned potentials relaxed some other structures of this formula and put them higher, and DFT didn't calculate them, so one may still be lower.", "The magnetic order is undecided, since the lowest states are too close to rank with confidence. DFT often gives a metal weak moments that the real one lacks, so this one's may not be real."]}, "run_times": {"this_property": ["r²SCAN single point with independent-particle optics (4 atoms, 1,800 k-points, 900-point k-mesh for the optics, 86 bands, k·p interpolation between the k-points, spin-polarised): 2.3 min on 4 vCPUs (AMD EPYC)."]}}